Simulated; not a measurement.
{"formula": "Co2Mn3O8", "space_group": "Pmn2_1", "property": "lattice thermal conductivity", "of": {"temperature_K": 600}, "method": {"name": "the phonons' Boltzmann equation with three-phonon, four-phonon and isotope scattering but none by spins, and wave-like tunnelling between branches, on forces from r²SCAN+U", "program": "The DFT code, phono3py 4.13 and FourPhonon 1.3, with our own scripts for the force constants", "known_error": "In our test of r²SCAN near 300 K on 44 crystals that are bonded in three dimensions, it lay typically 13% above single crystals' measured values and 50% above polycrystals', and one in ten was off by a factor of 2. None of those was a metal or a magnet, or held hydrogen."}, "notes": ["The conductivity is a mean over directions, for the perfect lattice as it is at 0 K, whether or not that survives to this temperature.", "The force constants were fitted to the forces in 70 randomly displaced supercells, with Born charges found by perturbation theory with PBEsol+U, on the crystal as relaxed in that, with a U of 3.32 eV on Co and 3.9 eV on Mn.", "The forces are those of the ferrimagnetic state that was calculated, at 0 K. Heat that the spins carry is left out, and so is their scattering of phonons. That scattering would lower the lattice's part, above all where the spins are disordered. In our test at 300 K, MnF₂, MnO and MnTe, and NiO and Fe₂O₃ with a U, came out at 0.7 to 1.4 times their measured conductivities, but Cr₂O₃ at 3.4 times.", "The strongest bonds set the cubic forces' share, which says little of a loosely held atom.", "The carriers' medians are weighted by the heat that each mode carries, and that of the free path needn't be the product of the other two. These medians follow whichever modes still carry the heat, so more scattering can raise them.", "The carriers' speed along a direction is only its part that way, and the figures that name no direction are of the mean.", "Branches are counted from the lowest at each wavevector.", "The phonons' mesh has 245 wavevectors, and a listed mode's share of the heat is that of all its equivalent wavevectors together. The modes nearest Γ also stand for the longer waves that the mesh misses, so their shares, and those of the lowest frequencies, depend on the mesh.", "Tunnelling between branches is in the conductivity, and is left out of the shares of the heat and of the medians.", "An element's sites are numbered in the order in which the structure lists them.", "The heat capacity and the diffusivity too are the vibrations' alone.", "Wavevectors q are in the reciprocal axes of the conventional cell.", "The remaining notes are on the crystal's structure and ground state.", "In our tests on oxides, the gap in r²SCAN with a U missed measured ones by 0.5 eV on average, and was about as often too wide as too narrow.", "r²SCAN+U can choose the wrong magnetic order, or give one to a crystal that really has none."], "structure": {"cell": {"a": 5.745, "b": 4.915, "c": 9.324}, "sites": [["Co", "2a", 0, 0.1712, 0], ["Co", "2a", 0, 0.173, 0.3958], ["Mn", "2a", 0, 0.8235, 0.6826], ["Mn", "4b", 0.2405, 0.6667, 0.1846], ["O", "2a", 0, 0.1582, 0.7901], ["O", "2a", 0, 0.493, 0.5771], ["O", "2a", 0, 0.5411, 0.0706], ["O", "2a", 0, 0.8099, 0.2929], ["O", "4b", 0.2216, 0.016, 0.5657], ["O", "4b", 0.237, 0.655, 0.7881]], "relaxed_in": "r²SCAN+U (U = 2.3 eV on Co and 1.7 eV on Mn)", "starting_structure": "a measured one from the Crystallography Open Database"}, "values": {"conductivity_W_per_m_K": 8.2, "conductivity_by_axis_W_per_m_K": {"a": 10, "b": 9.9, "c": 4.7}, "isotopically_pure_conductivity_W_per_m_K": 8.3, "conductivity_in_100_nm_grains_W_per_m_K": 5.8, "conductivity_by_axis_within_one_100_nm_grain_W_per_m_K": {"a": 7.1, "b": 7.1, "c": 3.1}, "frequency_below_which_heat_is_carried_in_100_nm_grains_cm-1": {"50%": 98, "90%": 244}, "percent_of_heat_by_the_lowest_three_branches_in_100_nm_grains": 58, "lattice_thermal_diffusivity_mm2_per_s": 2.2, "isochoric_heat_capacity_MJ_per_m3_K": 3.73, "heat_carriers": {"median_free_path_nm": 32, "median_speed_km_per_s": 3.9, "median_lifetime_ps": 7.5, "percent_of_heat_capacity_that_carries_half_the_heat": 0.77}, "heat_carriers_along_the_best_direction": {"median_speed_km_per_s": 3.4, "median_lifetime_ps": 6.9, "percent_of_heat_capacity_that_carries_half_the_heat": 0.49}, "heat_carriers_along_the_worst_direction": {"median_speed_km_per_s": 3.0, "median_lifetime_ps": 10, "percent_of_heat_capacity_that_carries_half_the_heat": 0.21}, "frequency_below_which_heat_is_carried_cm-1": {"50%": 84, "90%": 166}, "percent_of_heat_by_frequency_cm-1": {"0 to 50": 20, "50 to 100": 42, "100 to 150": 25, "150 to 200": 4, "200 to 250": 2, "250 to 300": 3, "over 300": 4}, "percent_of_heat_by_branch": {"1": 21, "2": 28, "3": 18, "4": 11, "5": 8, "6": 3, "7 to 78": 11}, "modes_that_carry_the_most_heat": [{"branch": 3, "at": "q = (1/7, 0, 0)", "equivalent_wavevectors": 2, "frequency_cm-1": 67, "speed_km_per_s": 7.8, "lifetime_ps": 22, "percent_of_heat": 4.0}, {"branch": 2, "at": "q = (1/7, 0, 0)", "equivalent_wavevectors": 2, "frequency_cm-1": 38, "speed_km_per_s": 4.6, "lifetime_ps": 46, "percent_of_heat": 2.9}, {"branch": 4, "at": "q = (1/7, 1/7, 1/5)", "equivalent_wavevectors": 8, "frequency_cm-1": 106, "speed_km_per_s": 6.5, "lifetime_ps": 6.9, "percent_of_heat": 2.8}, {"branch": 3, "at": "q = (0, 1/7, 0)", "equivalent_wavevectors": 2, "frequency_cm-1": 76, "speed_km_per_s": 7.5, "lifetime_ps": 13, "percent_of_heat": 2.7}, {"branch": 2, "at": "q = (0, 1/7, 0)", "equivalent_wavevectors": 2, "frequency_cm-1": 45, "speed_km_per_s": 4.5, "lifetime_ps": 35, "percent_of_heat": 2.6}, {"branch": 2, "at": "q = (1/7, 1/7, 1/5)", "equivalent_wavevectors": 8, "frequency_cm-1": 61, "speed_km_per_s": 4.2, "lifetime_ps": 14, "percent_of_heat": 2.5}, {"branch": 3, "at": "q = (0, 1/7, 1/5)", "equivalent_wavevectors": 4, "frequency_cm-1": 82, "speed_km_per_s": 6.9, "lifetime_ps": 8.7, "percent_of_heat": 2.4}, {"branch": 3, "at": "q = (0, 0, 1/5)", "equivalent_wavevectors": 2, "frequency_cm-1": 45, "speed_km_per_s": 6.0, "lifetime_ps": 26, "percent_of_heat": 2.2}], "heat_capacity_weighted_anharmonic_linewidth_percent_of_frequency": 1.9, "cubic_forces_at_classical_thermal_displacements_percent_of_harmonic": 19, "four_phonon_percent_of_heat_carrying_phonons_scattering": 8, "tunnelling_percent_of_conductivity": 7}, "ground_state": {"method": "r²SCAN+U", "program": "dft", "energy_above_hull_meV_per_atom": 0, "magnetic_order": "ferrimagnetic"}, "notes_on_the_results": {"notes": ["The conductivity would be 8% higher without four-phonon scattering, and unchanged in the relaxation-time approximation.", "Our own correction for the longest sound waves, which phono3py's mesh samples poorly, gives 15% of the conductivity.", "The grains' walls are taken to scatter every phonon. The conductivity in grains includes 0.55 W/(m K) of tunnelling, which was calculated again with the walls' scattering added to the modes' widths. The values by axis within one grain include tunnelling.", "Tunnelling isn't calculated again for the mean values without four-phonon scattering and with one isotope of each element, but is held at 0.54 W/(m K).", "By the fitted force constants, the lowest optical mode at Γ is 70 cm⁻¹, moving the atoms mostly along b, with 45% of its kinetic energy on Mn (31% on Mn2 and 14% on Mn1), 32% on O and 23% on Co (17% on Co1); and the lowest mode of the waves that double the cell, at q = (0, 0, 1/2), is 43 cm⁻¹, moving the atoms mostly along b, with 41% of its kinetic energy on Mn (28% on Mn2 and 14% on Mn1), 31% on O and 27% on Co (15% on Co1 and 12% on Co2). A mode can be low because its atoms are heavy, so these shares needn't show which atom is held most loosely.", "A separate calculation of its harmonic spectrum, by frozen waves, found no imaginary mode at its own wavevectors."]}, "run_times": {"this_property": ["Drawing of randomly displaced supercells: 3 s on 4 vCPUs (AMD EPYC).", "r²SCAN+U single point, 74 runs (spin-polarised): from 62 s (78 atoms, 8 k-points) to 13 min (130 atoms, 6 k-points) on 16 vCPUs, summing to 4.2 h.", "PBEsol+U single point, 3 runs (26 atoms, spin-polarised): from 24 s (36 k-points) to 68 s (144 k-points) on 4 vCPUs (Intel Xeon 6975P-C), summing to 1.9 min.", "PBEsol+U search for the lowest filling of the orbitals (26 atoms, 12 k-points, spin-polarised, light settings): 2.4 min on 4 vCPUs (Intel Xeon 6975P-C).", "PBEsol+U relaxation (26 atoms, 36 k-points, spin-polarised, 6 steps): 47 s on 4 vCPUs (AMD EPYC 9R45).", "PBEsol+U single point with band energies, 6 runs (26 atoms, 144 k-points, spin-polarised): from 58 s (bands at 10 k-points) to 3.4 min (bands at 73 k-points) on 4 vCPUs, summing to 10 min.", "PBEsol+U DFPT permittivity and Born charges with their ground state (26 atoms, 90 k-points, 360-point k-mesh for the field's response in a reduced basis, spin-polarised): 11 min on 16 vCPUs (AMD EPYC).", "phono3py and FourPhonon, phonon Boltzmann transport with three-phonon scattering and randomly sampled four-phonon processes, after a fit of force constants to given forces (26 atoms, 245 three-phonon q-points): 7.3 min on 16 vCPUs (AMD EPYC).", "Together these used 72 vCPU-hours."]}}